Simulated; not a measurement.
{"material": "amorphous SiO₂/largely crystalline HfO₂ with an oxide layer of 50% La and 50% U", "family": "dipole layers between amorphous silica and largely crystalline hafnia", "design": {"dopant": "U", "codopant": "La", "share": 50}, "added_cations_1e14_per_cm2": {"La": 3.63, "U": 3.63}, "method": "Learned potentials made this structure. NEP89 quenched the two films, and PET-MAD relaxed them, and then, with every mass set to 25 u, melted the middle of the stack at 5000 K, held it at 3200 K for 4.5 ps, cooled it to 1400 K in 9 ps and then to 100 K, and relaxed it. r²SCAN at 500 eV (PAW, Γ point, dipole correction) then relaxed it for up to 12 steps, towards 0.12 eV/Å. Atoms tagged 0 stayed where the potentials put them, and those tagged 2 moved as one body. The undoped stacks' and crystalline oxides' values were calculated beforehand in the DFT code, with the same PAW files. A threshold shift is the vacuum step of a blank, which is the same stack with a layer of HfO₂, less this stack's.", "check_against_measurements": "This method missed its check: for six elements, differences between mean shifts were 0.32 V off, where 0.25 was allowed and predicting no change gives 0.44. That supports a large change's direction, and not its size. The other quantities are unchecked. No measured shift was compared for U.", "limits": "There is no silicon channel, gate metal or fixed charge, and the layer was put at the interface by hand. The potentials have no explicit long-range electrostatics. PET-MAD's energies favour large dipoles more than r²SCAN's do, so it probably exaggerates differences between layers. The slab's free faces can set its gap. The melt's height is fixed by an assumed volume for each oxide, which the added thickness mostly repeats.", "note": "This is one small glass. Its step scatters from glass to glass by 0.6 to 1.2 V, depending on the layer, so only the mean of many is a prediction. A state's shares are as the DFT code divides it among the atoms, and another division would give other shares.", "zero_of_the_shifts": "The blank only adds HfO₂ to HfO₂, which should shift nothing, yet its vacuum step lies 0.26 ± 0.05 V from that of the stack with no layer, for an unknown cause. So the zero of these shifts is unsure by about that much, and those from the blank were mostly more negative than the measured ones.", "threshold_shift_of_all_cells_V": {"mean": -0.339, "standard_error": 0.064, "cells": 125, "mean_from_the_stack_with_no_layer": -0.081}, "r2SCAN": {"vacuum_step_hafnia_less_silica_eV": -0.829, "slab_gap_eV": 1.28, "highest_filled_state_shares": {"O": 0.94, "Si": 0.0, "Hf": 0.04, "La": 0.02, "U": 0.0}, "lowest_empty_state_shares": {"O": 0.08, "Si": 0.0, "Hf": 0.0, "La": 0.0, "U": 0.92}, "threshold_shift_V": -0.122, "largest_force_left_eV_per_angstrom": 0.096, "dopants": {"La": {"effective_coordination_number": 5.29, "oxygen_bond_angstrom": 2.422, "share_of_its_oxygens_on_Si": 0.15, "share_of_its_oxygens_on_Hf": 0.75}, "U": {"effective_coordination_number": 4.36, "oxygen_bond_angstrom": 1.991, "share_of_its_oxygens_on_Si": 0.26, "share_of_its_oxygens_on_Hf": 0.42}}, "Si_O_Si_bridges": 44, "oxygens_on_one_Si": 8, "O_O_bonds": 0}, "structure_from_the_learned_potentials": {"cell_angstrom": [10.5, 10.5, 30.0], "elements": "O O O O Si O O Si O O O Si O O Si O O Si O O O O O O O O O O Si O Si O Si O O Si O Si O O O O Si O Si O O Si O O Si Si Si O O Si O O O O O Si Si O Si Si O Si Si Si O O O O O O O O O O Hf Hf Hf Hf Hf O Hf O O Hf Hf O O O O O O O O Hf O O O Hf Hf O Hf O O Hf Hf O Hf O O Hf O O O O O O Hf O O Hf Hf Hf O O Hf Hf Hf O Hf O O O O O O O O O O O O O O O O La O U O U O O O La O U O La O O O U O La", "tags": "01000010101100001000110010110110011101110110101010101000111111100011011021212121222121112212122222112212122111122221211112211211211122221111122111111111111111111111111111", "positions_angstrom": [[1.927, 1.31, 7.713], [8.1, 7.353, 10.166], [3.949, 4.829, 5.942], [0.362, 1.265, 5.592], [1.901, 1.433, 6.081], [4.692, 8.739, 5.458], [9.259, 7.499, 12.619], [2.369, 4.428, 6.072], [4.82, 4.172, 15.492], [0.579, 6.617, 7.516], [8.491, 3.265, 17.065], [5.721, 5.372, 11.757], [9.398, 4.539, 7.293], [5.057, 4.369, 8.143], [8.849, 8.543, 6.138], [2.846, 0.21, 5.566], [0.976, 8.916, 11.996], [0.757, 1.27, 8.83], [10.086, 7.746, 5.417], [2.122, 8.178, 5.937], [8.922, 0.492, 12.297], [10.232, 4.244, 11.965], [7.41, 8.107, 5.505], [7.438, 3.297, 8.519], [5.215, 2.531, 9.841], [5.612, 6.641, 6.752], [4.99, 7.921, 9.594], [2.482, 7.972, 10.156], [5.364, 5.053, 6.712], [2.191, 3.565, 11.397], [4.991, 3.332, 14.122], [6.166, 9.104, 7.576], [8.04, 3.655, 7.041], [1.23, 10.48, 9.774], [0.37, 5.013, 9.635], [8.9, 8.486, 9.295], [9.86, 1.13, 8.025], [0.131, 8.269, 13.198], [3.801, 1.392, 11.641], [0.48, 2.472, 9.857], [2.357, 2.89, 5.519], [8.301, 9.911, 9.891], [7.85, 7.542, 11.75], [6.804, 4.389, 6.231], [2.686, 2.343, 12.374], [1.598, 4.3, 7.528], [4.726, 6.761, 14.069], [5.981, 8.136, 6.268], [6.51, 0.915, 11.414], [1.528, 5.65, 5.318], [5.087, 1.186, 10.683], [9.491, 1.085, 6.438], [6.054, 3.737, 9.243], [8.904, 10.156, 5.986], [3.611, 9.394, 7.764], [0.962, 7.053, 5.999], [4.346, 6.122, 11.309], [10.434, 8.288, 9.707], [6.408, 4.754, 10.435], [1.392, 1.516, 12.897], [6.923, 6.361, 12.338], [7.747, 10.382, 11.381], [3.944, 7.634, 10.812], [8.875, 8.168, 7.712], [4.966, 9.235, 8.655], [0.256, 5.11, 8.031], [5.533, 4.223, 12.866], [0.679, 3.832, 10.748], [3.306, 9.262, 6.165], [1.213, 8.97, 10.38], [4.947, 10.5, 9.619], [8.444, 2.309, 6.218], [2.518, 6.548, 24.62], [0.505, 0.47, 18.623], [2.513, 1.299, 24.623], [5.879, 10.402, 21.029], [6.015, 8.988, 24.679], [0.147, 5.167, 16.071], [4.262, 1.338, 22.669], [6.898, 9.212, 14.933], [9.516, 5.177, 23.149], [4.266, 2.591, 24.253], [0.767, 7.84, 24.251], [9.734, 1.547, 17.355], [7.764, 7.841, 24.251], [1.84, 8.324, 17.817], [4.686, 5.445, 17.024], [9.66, 0.19, 21.088], [7.765, 1.341, 22.668], [0.766, 2.59, 24.252], [0.879, 6.56, 20.489], [2.516, 8.989, 24.683], [10.46, 8.245, 19.99], [0.767, 4.062, 22.863], [0.762, 1.34, 22.667], [2.516, 3.74, 24.681], [9.514, 6.545, 24.621], [7.763, 6.59, 22.666], [0.686, 5.699, 18.731], [4.426, 7.11, 20.629], [6.014, 6.547, 24.621], [9.516, 3.736, 24.674], [2.92, 2.512, 20.335], [2.518, 10.427, 23.154], [1.256, 7.149, 16.168], [6.015, 1.298, 24.623], [6.015, 5.177, 23.15], [0.771, 7.086, 14.098], [5.931, 4.642, 18.386], [4.134, 4.002, 19.895], [4.207, 0.825, 20.439], [7.765, 9.314, 22.863], [6.016, 10.427, 23.153], [9.516, 8.985, 24.674], [6.016, 3.739, 24.678], [9.606, 4.828, 17.892], [4.263, 6.588, 22.664], [8.26, 1.232, 18.762], [2.911, 8.356, 15.578], [3.459, 4.035, 18.054], [4.574, 10.333, 14.016], [4.265, 4.061, 22.864], [4.265, 7.839, 24.251], [5.454, 2.39, 19.837], [3.712, 9.908, 18.984], [7.766, 2.591, 24.252], [1.496, 9.426, 19.526], [7.037, 2.89, 18.558], [4.266, 9.312, 22.864], [2.324, 0.116, 21.029], [3.858, 8.537, 17.456], [7.622, 5.919, 20.296], [9.517, 10.427, 23.151], [0.769, 9.313, 22.864], [2.516, 5.176, 23.151], [7.765, 4.063, 22.862], [9.78, 7.817, 16.472], [8.33, 4.074, 19.562], [6.404, 7.635, 20.298], [9.532, 5.716, 21.063], [0.327, 3.106, 18.126], [9.516, 1.295, 24.624], [0.764, 6.588, 22.666], [8.613, 0.79, 15.701], [10.357, 9.526, 14.19], [8.279, 6.428, 18.418], [4.151, 6.801, 18.68], [5.958, 2.062, 14.35], [5.99, 1.885, 17.051], [0.642, 1.56, 15.784], [5.708, 5.239, 20.959], [7.949, 9.709, 20.083], [7.173, 8.981, 12.042], [10.102, 1.067, 14.0], [7.485, 9.287, 17.574], [4.632, 8.54, 14.136], [2.744, 5.823, 16.347], [7.84, 6.14, 15.472], [9.465, 2.838, 14.089], [9.501, 5.156, 13.866], [2.811, 5.342, 20.91], [6.464, 0.508, 15.802], [4.112, 8.605, 12.068], [2.002, 3.577, 16.368], [3.416, 2.937, 13.741], [4.88, 9.989, 16.505], [2.54, 7.911, 20.613], [7.756, 7.69, 16.554], [5.489, 7.348, 16.605], [0.52, 2.031, 20.484]]}, "structure_after_r2SCAN": {"cell_angstrom": [10.5, 10.5, 30.0], "elements": "O O O O Si O O Si O O O Si O O Si O O Si O O O O O O O O O O Si O Si O Si O O Si O Si O O O O Si O Si O O Si O O Si Si Si O O Si O O O O O Si Si O Si Si O Si Si Si O O O O O O O O O O Hf Hf Hf Hf Hf O Hf O O Hf Hf O O O O O O O O Hf O O O Hf Hf O Hf O O Hf Hf O Hf O O Hf O O O O O O Hf O O Hf Hf Hf O O Hf Hf Hf O Hf O O O O O O O O O O O O O O O O La O U O U O O O La O U O La O O O U O La", "tags": "01000010101100001000110010110110011101110110101010101000111111100011011021212121222121112212122222112212122111122221211112211211211122221111122111111111111111111111111111", "positions_angstrom": [[1.927, 1.31, 7.713], [8.055, 7.346, 10.146], [3.949, 4.829, 5.942], [0.362, 1.265, 5.592], [1.901, 1.433, 6.081], [4.692, 8.739, 5.458], [9.177, 7.539, 12.606], [2.369, 4.428, 6.072], [4.737, 4.181, 15.432], [0.579, 6.617, 7.516], [8.36, 3.302, 16.918], [5.664, 5.389, 11.714], [9.398, 4.539, 7.293], [5.057, 4.369, 8.143], [8.849, 8.543, 6.138], [2.846, 0.21, 5.566], [0.943, 8.905, 11.985], [0.757, 1.27, 8.83], [10.086, 7.746, 5.417], [2.122, 8.178, 5.937], [8.896, 0.445, 12.217], [10.255, 4.252, 11.958], [7.41, 8.107, 5.505], [7.438, 3.297, 8.519], [5.194, 2.541, 9.83], [5.612, 6.641, 6.752], [4.968, 7.915, 9.577], [2.435, 7.966, 10.12], [5.364, 5.053, 6.712], [2.202, 3.567, 11.353], [4.905, 3.363, 14.062], [6.166, 9.104, 7.576], [8.04, 3.655, 7.041], [1.212, 10.48, 9.774], [0.374, 5.027, 9.631], [8.857, 8.487, 9.285], [9.86, 1.13, 8.025], [0.072, 8.276, 13.175], [3.757, 1.376, 11.61], [0.473, 2.48, 9.845], [2.357, 2.89, 5.519], [8.225, 9.913, 9.832], [7.781, 7.561, 11.722], [6.804, 4.389, 6.231], [2.64, 2.328, 12.331], [1.598, 4.3, 7.528], [4.565, 6.741, 13.984], [5.981, 8.136, 6.268], [6.481, 0.948, 11.407], [1.528, 5.65, 5.318], [5.056, 1.197, 10.668], [9.491, 1.085, 6.438], [6.053, 3.737, 9.238], [8.904, 10.156, 5.986], [3.611, 9.394, 7.764], [0.962, 7.053, 5.999], [4.289, 6.115, 11.248], [10.381, 8.301, 9.72], [6.402, 4.761, 10.426], [1.327, 1.525, 12.84], [6.854, 6.382, 12.321], [7.683, 10.382, 11.319], [3.894, 7.628, 10.766], [8.875, 8.168, 7.712], [4.966, 9.235, 8.655], [0.256, 5.11, 8.031], [5.446, 4.246, 12.814], [0.687, 3.841, 10.73], [3.306, 9.262, 6.165], [1.176, 8.97, 10.37], [4.952, 10.498, 9.616], [8.444, 2.309, 6.218], [2.395, 6.576, 24.484], [0.376, 0.528, 18.484], [2.391, 1.327, 24.487], [5.744, 10.437, 20.893], [5.892, 9.017, 24.543], [0.026, 5.136, 15.928], [4.14, 1.367, 22.533], [6.771, 9.163, 14.821], [9.393, 5.205, 23.013], [4.143, 2.62, 24.117], [0.644, 7.869, 24.115], [9.594, 1.591, 17.255], [7.642, 7.87, 24.114], [1.706, 8.396, 17.717], [4.568, 5.498, 16.92], [9.574, 0.206, 20.94], [7.642, 1.369, 22.532], [0.643, 2.619, 24.116], [0.75, 6.59, 20.341], [2.393, 9.017, 24.546], [10.319, 8.271, 19.88], [0.644, 4.091, 22.727], [0.639, 1.368, 22.531], [2.393, 3.768, 24.544], [9.392, 6.574, 24.485], [7.64, 6.619, 22.53], [0.545, 5.851, 18.497], [4.295, 7.165, 20.526], [5.891, 6.576, 24.485], [9.393, 3.765, 24.538], [2.79, 2.57, 20.236], [2.395, 10.455, 23.018], [1.134, 7.148, 16.141], [5.892, 1.327, 24.487], [5.893, 5.206, 23.014], [0.683, 7.075, 14.059], [5.826, 4.689, 18.248], [4.008, 4.051, 19.797], [4.08, 0.885, 20.332], [7.642, 9.342, 22.727], [5.893, 10.456, 23.017], [9.393, 9.014, 24.538], [5.893, 3.767, 24.542], [9.458, 4.873, 17.754], [4.141, 6.617, 22.528], [8.13, 1.287, 18.646], [2.83, 8.389, 15.502], [3.344, 4.097, 17.957], [4.558, 10.346, 13.997], [4.142, 4.09, 22.727], [4.142, 7.868, 24.115], [5.318, 2.428, 19.686], [3.583, 9.99, 18.869], [7.643, 2.62, 24.115], [1.325, 9.484, 19.444], [6.901, 2.93, 18.418], [4.143, 9.34, 22.728], [2.191, 0.17, 20.902], [3.72, 8.595, 17.417], [7.492, 5.948, 20.194], [9.394, 10.455, 23.015], [0.647, 9.342, 22.728], [2.393, 5.205, 23.014], [7.642, 4.092, 22.726], [9.634, 7.787, 16.363], [8.194, 4.118, 19.408], [6.274, 7.662, 20.183], [9.436, 5.697, 20.908], [0.184, 3.173, 18.022], [9.393, 1.323, 24.488], [0.642, 6.616, 22.53], [8.521, 0.761, 15.599], [10.314, 9.537, 14.173], [8.146, 6.49, 18.326], [4.023, 6.847, 18.566], [5.907, 2.107, 14.258], [5.899, 1.847, 16.914], [0.52, 1.622, 15.662], [5.575, 5.27, 20.822], [7.811, 9.76, 19.975], [7.088, 8.995, 11.978], [10.013, 1.064, 13.92], [7.379, 9.326, 17.456], [4.528, 8.522, 14.095], [2.63, 5.846, 16.228], [7.713, 6.095, 15.477], [9.276, 2.792, 13.937], [9.389, 5.166, 13.8], [2.669, 5.393, 20.768], [6.335, 0.505, 15.628], [4.069, 8.607, 12.019], [1.901, 3.603, 16.276], [3.348, 2.92, 13.706], [4.814, 10.012, 16.456], [2.406, 7.959, 20.469], [7.617, 7.694, 16.489], [5.376, 7.399, 16.513], [0.399, 2.1, 20.376]]}, "run_times": ["melt and quench of 2 cells with the learned potential PET-MAD, 64 runs (170 atoms): 2,102 to 7,234 s each on 4 vCPUs (AMD EPYC, Intel Xeon).", "r²SCAN relaxation, 128 runs (170 atoms): 391 to 4,549 s each on 16 vCPUs (AMD EPYC, Intel Xeon).", "HSE06 single point, 4 runs (170 atoms): 601 to 2,364 s each on 16 vCPUs (AMD EPYC, Intel Xeon)."]}